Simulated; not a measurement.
{"formula": "LaHfRh", "space_group": "P4/nmm", "property": "orbital make-up of the electronic states", "method": {"name": "r²SCAN, with Löwdin's projections of the states", "program": "our DFT code", "known_error": "In our tests on 61 crystals, our DFT code and VASP agreed within 0.05 eV on a centre and 1 point on a share nine times in ten, but another choice of orbitals often changes a share by 10 to 60% of itself, and typically moves a centre by 0.1 eV, or by 0.3 for an early metal's d and 0.7 for a metal's p."}, "notes": ["Our DFT code projects the states on free atoms' orbitals, made orthogonal by Löwdin's method, and our own script averages over energy, so counts and shares are approximate.", "A shell's centre is the mean energy of the middle 80% of its filled states, over all its element's atoms, and its marks are the means around their 10% and 90% points. Its count includes its share of the bonds, so a formally empty shell has one too.", "Energies are from the Fermi level, and states are counted down to −12 eV, or −17 for La 5d and Hf 5d. A shell may have gaps between its marks, so its centre is a mean and needn't be a level. Weight in a distant band can pull a mark far out, and the centre too.", "Densities of states are of both spins, and are converged to about 5%, except beside narrow peaks and in dips. Those at the Fermi level are averaged over about 0.1 eV, so beside a steep edge they take in its tail.", "The rest of the states lies in shells that aren't named, such as most elements' outer s, or in no orbital, as between the atoms. Most metals' empty p shells aren't projected on, so their neighbours' counts and shares take in part of that weight.", "The d shell of La is wide enough to take in part of the neighbours' states, so its weight in the filled states and at the Fermi level can be too high.", "The f shell of La is empty in the free atom, so its count is mixed in from other states, and its weight in the filled states and at the Fermi level depends much on the projection.", "These states are calculated without spin–orbit coupling, which would split Hf 5d."], "structure": {"origin_choice": 2, "cell": {"a": 4.665, "c": 6.696}, "sites": [["La", "2c", 0.25, 0.25, 0.3821], ["Hf", "2a", 0.75, 0.25, 0], ["Rh", "2c", 0.25, 0.25, 0.805]], "relaxed_in": "r²SCAN", "starting_structure": "a calculated one from the Open Quantum Materials Database"}, "values": {"filled_shells": {"La 5d": {"electrons_per_atom": 2.3, "centre_eV": -1.61, "lower_mark_eV": -3.7, "upper_mark_eV": -0.2}, "La 4f": {"electrons_per_atom": 0.1, "centre_eV": -1.78, "lower_mark_eV": -3.4, "upper_mark_eV": -0.2}, "Hf 5d": {"electrons_per_atom": 2.8, "centre_eV": -2.22, "lower_mark_eV": -3.8, "upper_mark_eV": -0.3}, "Rh 4d": {"electrons_per_atom": 8.3, "centre_eV": -2.98, "lower_mark_eV": -3.7, "upper_mark_eV": -2.1}}, "states_at_the_fermi_level_per_eV_per_atom": 0.99, "mean_states_per_eV_per_atom_in_ranges_from_the_fermi_level": {"−1.5 to 0 eV": 0.78, "−0.3 to 0 eV": 1.01, "0 to 0.3 eV": 0.9, "0 to 1.5 eV": 0.9}, "shares_at_the_fermi_level_percent": {"La 5d": 40, "Hf 5d": 30, "Rh 4d": 9, "La 4f": 3, "the rest": 19}, "states_at_the_fermi_level_per_eV_per_atom_of_its_element": {"La 5d": 1.19, "La 4f": 0.098, "Hf 5d": 0.88, "Rh 4d": 0.25}}, "ground_state": {"method": "r²SCAN", "program": "our DFT code", "energy_above_hull_meV_per_atom": 0, "magnetic_order": "none"}, "notes_on_the_results": {"notes": ["Within 1.5 eV of the Fermi level the density of states, per eV and atom and averaged over about 0.1 eV, is highest (1.80) at the upper end of that range. Within 1.5 eV of the Fermi level it is lowest (0.43) at −0.80 eV."]}, "run_times": {"this_property": ["Our DFT code, r²SCAN single point with density of states (6 atoms, 384 k-points, 1,960-point k-mesh for the density of states): 44 s on 4 vCPUs (AMD EPYC)."]}}